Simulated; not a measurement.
{"formula": "ZnCo2O4", "space_group": "Fd-3m", "property": "the electronic and static permittivities, Born charges and optical vibrations at Γ", "method": {"name": "the dielectric response, starting from the crystal as relaxed in PBEsol", "program": "our DFT code", "run_in": "PBEsol", "as_run": ["Our DFT code calculated the response to a field and the vibrations at Γ by perturbation theory in PBEsol, for the relaxed crystal. The k-mesh may be coarse for the vibrations. It wasn't refined further, since a small error in their forces would change the static permittivity by under 4%."], "by_quantity": ["birefringence: PBEsol, of the electrons alone, at long wavelengths; in size", "refractive index: PBEsol, of the electrons alone, at long wavelengths"], "in_general": "Perturbation theory gives the electronic permittivity and, except in most magnets, the Born charges. Where it can't take the ground state's functional, another stands in. Harmonic vibrations give the ions' part. Against measurements, r²SCAN's electronic permittivity was typically 5% off (HSE06's 2%), at worst 31% high or 66% low, and the top frequency 3%. Across 120 crystals, r²SCAN's static permittivity was typically 4% off below 20, and 21% above. Our DFT code gives the electrons' response and force constants. A repeat uses VASP. Our own scripts take slopes where runs give only forces or Berry phases, impose symmetry and sum rules, find the modes, and apply Gonze and Lee's formulas.", "caveats": ["In our tests r²SCAN's ε∞ was 7% above measurement in GaAs, but 29% in Cu₂O, whose band edge has d states."]}, "caution": "Some of these results are doubtful; see the notes after them.", "structure": {"origin_choice": 2, "cell": {"a": 8.039}, "sites": [["Zn", "8a", 0.125, 0.125, 0.125], ["Co", "16d", 0.5, 0.5, 0.5], ["O", "32e", 0.2647, 0.2647, 0.2647]], "relaxed_in": "PBEsol", "starting_structure": "a calculated one from the Materials Project"}, "values": {"electronic_permittivity": 10.75, "static_permittivity": 13.5, "refractive_index": 3.279, "birefringence": 0, "lowest_optical_vibration_at_Γ_in_cm⁻¹": 176, "highest_vibration_at_Γ_without_the_longitudinal_shift_in_cm⁻¹": 698, "highest_vibration_at_Γ_with_the_longitudinal_shift_in_cm⁻¹": 698}, "notes_on_the_results": {"notes": ["Our DFT code calculated the response to a field and the vibrations at Γ by perturbation theory in PBEsol, for the relaxed crystal. The k-mesh may be coarse for the vibrations. It wasn't refined further, since a small error in their forces would change the static permittivity by under 4%.", "Electronic permittivity ε∞, with the ions held: 10.75. Well below the gap and above the vibrations, the mean gives a refractive index of 3.279. In PBEsol, whose gaps are usually too narrow, the least direct gap is only 0.69 eV, so the index and the figures that follow from it may be too large. In our tests r²SCAN's ε∞ was 7% above measurement in GaAs, but 29% in Cu₂O, whose band edge has d states.", "Born charges in e, as means over directions: Zn +2.20, Co +2.10 (principal values +1.59, +1.59 and +3.11), O −1.60.", "Static permittivity, with the ions free and the cell held: 13.5. Of the 2.79 that the ions add to the mean, 1.65 comes from the vibration at 582 cm⁻¹ (kinetic energy 68% O and 32% Co) and 0.90 from that at 198 cm⁻¹ (65% Zn, 25% Co and 10% O). The polar vibrations' mean frequency, weighted by what each adds and taken over inverse squares, is 311 cm⁻¹.", "Optical vibrations at Γ, without the longitudinal shift, in cm⁻¹: 176 (×3), 198* (×3), 237 (×3), 371 (×2), 384* (×3), 446 (×3), 472 (×2), 476, 514 (×3), 516 (×3), 522 (×2), 582* (×3), 608 (×3), 637* (×3), 675, 698. Those marked * are infrared-active. The lowest one's kinetic energy is 95% Zn, and the highest one's 100% O. With the field that a long polar wave brings, the polar vibrations reach 649 cm⁻¹ at most, so the highest frequency is still the 698 of one that isn't polar."], "on_the_method": {"caveats": ["In PBEsol, whose gaps are usually too narrow, the least direct gap is only 0.69 eV, so the index and the figures that follow from it may be too large."]}}, "run_times": {"this_calculation": ["Our DFT code, PBEsol DFPT Γ-point phonons, permittivity and Born charges with their ground state (14 atoms, 7×7×7 k-mesh, further k-points of its own for the field's response): 1.7 min on 16 vCPUs (AMD EPYC)."]}}